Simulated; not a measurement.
{"reaction": "BCl2(OEt) → BHCl2 + MeCHO", "what": "β-Hydride elimination from OEt in dichloro(ethoxy)borane, in the gas", "ligands": {"OEt": "ethoxo"}, "about": "Each species is calculated as one uncharged molecule in vacuum, in its lowest form found, whatever its form in a real solid, liquid or vapour. Molecules are chosen to fill series, and some have never been made.", "series": ["β-Hydride elimination from OEt in MCl2(OEt), in the gas", "β-Hydride elimination from X in BCl2X, in the gas", "β-Hydride elimination from OEt in B(OEt)Z2, in the gas"], "method": {"program": "The DFT code, in Gaussian basis sets, with all electrons and scalar relativity (X2C).", "structures": "Shapes, conformers and spins were searched with the learned potential OrbMol-v2. The lowest few of each spin were then relaxed in PBE0-D3(BJ), which also gave the harmonic vibrations. That used x2c-TZVPPall on C and H, and the energies' basis on other atoms.", "energies": "Single points on those structures, each with a search for lower electronic states, in x2c-TZVPPall (quadruple zeta from K on) with added diffuse functions, and with no counterpoise correction. Open shells are unrestricted, and so is a singlet where that lowers it. Each species has the spin that is lowest in ωB97M-V, which is the main method. ωB97M(2) is a double hybrid.", "CCSD(T)": "On restricted Hartree–Fock orbitals, in x2c-TZVPPall, plus MP2's change on going to x2c-QZVPPall with added diffuse functions. Hf to Hg instead have cc-pwCVTZ-PP and cc-pwCVQZ-PP, with core potentials. The valence is correlated, with any shells just under it, and the rest is frozen. It isn't extrapolated to a complete basis.", "thermal_terms": "An ideal gas at 1 bar, of rigid rotors with PBE0-D3(BJ)'s unscaled harmonic vibrations. The entropy of modes under about 100 cm⁻¹ is damped by Grimme's formula. Only one conformer counts, so entropies and free energies of floppy molecules are rough. All the methods share these terms, and the spin–orbit shift.", "charges_and_bond_orders": "Intrinsic charges and spin populations come from the DFT code's own form of intrinsic atomic orbitals, and bond orders are Wiberg–Mayer indices in similar orbitals.", "spin_orbit_coupling": "Only degenerate radicals' first-order lowering is counted, from their PBE0 orbitals, or for a free atom from the DFT code's built-in PBE atom."}, "check_against_measurements": "This kind of step is unchecked, as the check had no such case. On 16 measured enthalpies of reductive elimination (of H2, CH4, SiH4 or a halogen, mostly from groups 13 and 14), ωB97M-V is off by a mean of 11 kJ/mol (3.7%), and passes the marks that were set beforehand.", "check_of_the_search": "Of 139 random reactions that were searched again, with 2.5 times the effort and other random starts, 0 of 263 species and 2 of 32 saddles came out over 4 kJ/mol lower. The largest fall in a barrier was 41 kJ/mol (13%). The reaction enthalpies moved by a mean of 0.1 kJ/mol (0.04%). That leaves out 1 whose repeat hadn't ended.", "products_less_reactants": {"enthalpy_at_298_K_kJ_per_mol": {"ωB97M-V": 201.4, "PBE0-D3(BJ)": 206.1, "r²SCAN-D4": 203.0, "ωB97M(2)": 200.2, "CCSD(T)": 200.0}, "agreement": "The 5 values agree on its sign. They span 6 kJ/mol, or 3% of ωB97M-V's.", "its_parts_kJ_per_mol": {"ωB97M-V electronic energy": 219.2, "spin–orbit shift": 0.0, "PBE0-D3(BJ) zero-point energy": -20.9, "heating to 298 K": 3.1}, "PBE0-D3(BJ)_entropy_at_298_K_J_per_mol_K": 169, "ωB97M-V_Gibbs_energy_at_1_bar_kJ_per_mol": {"298 K": 151, "500 K": 116, "700 K": 81}, "D3(BJ)_dispersion's_part_of_PBE0's_value_kJ_per_mol": 8.8}, "barrier": {"path": "One step, in the reactant's spin, in which a hydrogen moves from the ligand's β carbon to the centre, through a four-membered ring. No other mechanism was searched, and one may be faster.", "search": "It's the lowest found in 16 tries with the learned potential OrbMol-v2, refined in PBE0-D3(BJ). It was followed downhill to both sides in PBE0-D3(BJ) too.", "check_against_measurements": "This reaction counts as unchecked, as the check had too few cases like it. A check on 9 measured activation energies (of β-hydride elimination from alkyls of B, Al and Ga, and of the decay of SiH4, Si2H6 and GeH4) missed its marks, as only 5 gave a saddle in PBE0. With ωB97M-V added for such saddles, 9 of the same cases give one, and ωB97M-V is off by a mean of 10 kJ/mol (6.3%), and most on Si2H6, whose saddle lies under its products. Its changes between like molecules are 83% off, and too few are clear for a verdict.", "from_the_separate_reactants_to_the_saddle_without_tunnelling": {"enthalpy_at_298_K_kJ_per_mol": {"ωB97M-V": 235.3, "PBE0-D3(BJ)": 230.1, "r²SCAN-D4": 225.9, "ωB97M(2)": 239.5, "CCSD(T)": 243.6}, "agreement": "The 5 values agree on its sign. They span 18 kJ/mol, or 8% of ωB97M-V's.", "its_parts_kJ_per_mol": {"ωB97M-V electronic energy": 250.4, "spin–orbit shift": 0.0, "PBE0-D3(BJ) zero-point energy": -14.7, "heating to 298 K": -0.4}, "PBE0-D3(BJ)_entropy_at_298_K_J_per_mol_K": -2, "ωB97M-V_Gibbs_energy_at_1_bar_kJ_per_mol": {"298 K": 236, "500 K": 236, "700 K": 236}, "D3(BJ)_dispersion's_part_of_PBE0's_value_kJ_per_mol": -0.6}, "saddle_in_PBE0-D3(BJ)": {"imaginary_wavenumber_cm⁻¹": 353, "breaking": [{"bond": "C–H", "length_Å": 1.937, "order": 0.1}, {"bond": "B–O", "length_Å": 1.588, "order": 0.6}], "forming": [{"bond": "B–H", "length_Å": 1.246, "order": 0.78}], "moving_hydrogen's_intrinsic_charge_e": 0.01, "centre's_intrinsic_charge_e": 0.09, "atoms_Å": "B 0.000 0.000 0.000; Cl 0.356 0.003 -1.764; Cl 0.879 1.165 1.062; C -1.842 -2.586 0.753; C -0.863 -1.536 1.066; O 0.264 -1.485 0.498; H -1.689 -3.383 1.492; H -1.685 -2.991 -0.244; H -2.860 -2.220 0.888; H -1.044 -0.901 1.942; H -1.230 0.131 0.150"}}, "rates": {"method": "Transition-state theory for this one path, with no tunnelling or recrossing. It's capped where the step or its reverse would outrun the collisions of hard spheres 5 Å across. It's the forward rate alone, in the high-pressure limit, so a small molecule at a reactor's pressure can be far slower, and a surface far faster. The rates aren't checked against measurements, and an error of 10 kJ/mol changes one 8-fold at 300 °C. The methods share their entropies, whose error can be tenfold too, and isn't in the spread.", "200 °C": {"log10_of_the_rate_per_s": {"ωB97M-V": -13.1, "PBE0-D3(BJ)": -12.5, "r²SCAN-D4": -12.0, "ωB97M(2)": -13.5, "CCSD(T)": -14.0}, "spread_across_methods_in_powers_of_ten": 2.0, "in_ωB97M-V": {"set_by": "the saddle", "ΔH_kJ_per_mol": 235, "log10_of_the_prefactor_of_exp(−ΔH/RT)_per_s": 12.9}}, "300 °C": {"log10_of_the_rate_per_s": {"ωB97M-V": -8.4, "PBE0-D3(BJ)": -8.0, "r²SCAN-D4": -7.6, "ωB97M(2)": -8.8, "CCSD(T)": -9.2}, "spread_across_methods_in_powers_of_ten": 1.6, "in_ωB97M-V": {"set_by": "the saddle", "ΔH_kJ_per_mol": 235, "log10_of_the_prefactor_of_exp(−ΔH/RT)_per_s": 13.0}}, "400 °C": {"log10_of_the_rate_per_s": {"ωB97M-V": -5.2, "PBE0-D3(BJ)": -4.8, "r²SCAN-D4": -4.5, "ωB97M(2)": -5.5, "CCSD(T)": -5.8}, "spread_across_methods_in_powers_of_ten": 1.4, "in_ωB97M-V": {"set_by": "the saddle", "ΔH_kJ_per_mol": 235, "log10_of_the_prefactor_of_exp(−ΔH/RT)_per_s": 13.0}}}, "species": [{"species": "BCl2(OEt)", "name": "dichloro(ethoxy)borane", "formula": "C2H5BCl2O", "spin": "singlet", "starts_relaxed": {"by the learned potential": 32, "by DFT, until clearly higher": 2}, "in_PBE0-D3(BJ)": {"bonds_to_the_centre": [{"ligand": "Cl", "count": 1, "distances_Å": {"B–Cl": 1.765}, "bond_order": 1.12, "relaxed_force_constant_N_per_m": 322, "ligand's_intrinsic_charge_e": -0.12}, {"ligand": "Cl", "count": 1, "distances_Å": {"B–Cl": 1.753}, "bond_order": 1.15, "relaxed_force_constant_N_per_m": 348, "ligand's_intrinsic_charge_e": -0.1}, {"ligand": "OEt", "count": 1, "distances_Å": {"B–O": 1.33}, "bond_order": 1.21, "relaxed_force_constant_N_per_m": 694, "ligand's_intrinsic_charge_e": -0.13}], "angles_degrees": {"Cl–B–Cl": [119], "Cl–B–O": [118, 123]}, "centre's_charge_e": {"intrinsic": 0.34, "Bader": 2.18}, "dipole_moment_D": 2.62, "highest_filled_level_eV": -8.87, "orbital_gap_eV": 8.53, "zero_point_energy_kJ_per_mol": 205.6, "entropy_at_298_K_J_per_mol_K": 361, "strongest_harmonic_infrared_bands_[cm⁻¹,km/mol]": [[970, 385], [1312, 72], [1366, 267], [1406, 82], [1448, 176]], "atoms_Å": "B 0.000 0.000 0.000; Cl -0.828 0.415 -1.502; Cl 1.701 0.392 0.158; C -2.120 -2.409 0.507; C -1.978 -1.002 1.029; O -0.609 -0.596 1.022; H -1.508 -3.100 1.088; H -1.816 -2.468 -0.539; H -3.161 -2.728 0.577; H -2.297 -0.934 2.069; H -2.570 -0.301 0.438"}}, {"species": "BHCl2", "name": "dichloroborane", "formula": "HBCl2", "spin": "singlet", "starts_relaxed": {"by the learned potential": 16, "by DFT, until clearly higher": 3}, "in_PBE0-D3(BJ)": {"bonds_to_the_centre": [{"ligand": "H", "count": 1, "distances_Å": {"B–H": 1.186}, "bond_order": 0.95, "relaxed_force_constant_N_per_m": 395, "ligand's_intrinsic_charge_e": 0.03}, {"ligand": "Cl", "count": 2, "distances_Å": {"B–Cl": 1.734}, "bond_order": 1.27, "relaxed_force_constant_N_per_m": 369, "ligand's_intrinsic_charge_e": -0.05}], "angles_degrees": {"Cl–B–Cl": [121], "Cl–B–H": [120]}, "centre's_charge_e": {"intrinsic": 0.07, "Bader": 2.01}, "dipole_moment_D": 0.47, "highest_filled_level_eV": -9.27, "orbital_gap_eV": 7.47, "zero_point_energy_kJ_per_mol": 39.0, "entropy_at_298_K_J_per_mol_K": 268, "strongest_harmonic_infrared_bands_[cm⁻¹,km/mol]": [[745, 27], [783, 9], [911, 177], [1095, 256], [2697, 69]], "atoms_Å": "B 0.000 0.000 0.000; H -0.209 -0.085 -1.164; Cl 1.224 1.085 0.574; Cl -0.923 -0.961 1.110"}}, {"species": "MeCHO", "name": "acetaldehyde", "formula": "C2H4O", "smiles": "CC=O", "spin": "singlet"}], "run_times": ["search over shapes, conformers and spins, with the learned potential OrbMol-v2, 3 runs (4 to 11 atoms): 18 to 68 s each on 4 vCPUs (AMD EPYC).", "PBE0-D3(BJ) relaxations and vibrations, in the DFT code, 3 runs (4 to 11 atoms): 23 to 144 s each on 4 vCPUs (AMD EPYC).", "single points in four functionals, with PBE0's charges and bond orders, in the DFT code, 4 runs (4 to 11 atoms): 18 to 74 s each on 4 vCPUs (AMD EPYC).", "CCSD(T) in a triple-zeta basis, and MP2 in a quadruple-zeta one, in the DFT code, 2 runs (11 atoms): 38 to 45 s each on 16 vCPUs (AMD EPYC).", "CCSD(T) in a triple-zeta basis, and MP2 in a quadruple-zeta one, in the DFT code, 2 runs (4 to 7 atoms): 10 to 15 s each on 4 vCPUs (AMD EPYC).", "search for the saddle point, with the learned potential OrbMol-v2 (11 atoms): 127 s on 4 vCPUs (AMD EPYC).", "PBE0-D3(BJ) saddle search and vibrations, in the DFT code (11 atoms): 389 s on 4 vCPUs (AMD EPYC)."]}